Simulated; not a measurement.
{"formula": "Ni2Pt6Ge", "space_group": "C2/m", "property": "electric field gradients and quadrupole couplings", "method": {"name": "r²SCAN", "program": "our DFT code", "known_error": "These runs use our DFT code's usual PAW data, as the ground state did."}, "notes": ["The gradients are for atoms at rest. Vzz is the tensor's principal value of largest size. A coupling is the size of eQVzz/h, for the isotope's tabulated quadrupole moment Q (Stone, IAEA, INDC(NDS)-0833, 2021). A site's number counts its element's sites in the structure's order.", "Spin–orbit coupling is left out, which can move the gradients at and beside Pt. In our tests it moved some heavy elements' by next to nothing, and Bi's in Bi₂Se₃ by over half.", "The gradients are those of the magnetic state, whose order, uneven filling of the orbitals or slight distortion can give a site a gradient or an asymmetry that the structure's symmetry forbids. Where it makes a site's atoms differ, the largest is given. An NQR line leaves out the hyperfine field of that order, which would split it.", "The remaining notes are on the crystal's structure and ground state.", "r²SCAN can give a metal moments that are too large, or that the real one lacks, and can choose the wrong order."], "caution": "Some of these results are doubtful; see the notes after them.", "structure": {"cell": {"a": 8.559, "b": 3.88, "c": 8.037, "beta": 104.56}, "sites": [["Ni", "4i", 0.3148, 0, 0.7618], ["Pt", "4i", 0.0099, 0, 0.3153], ["Pt", "4i", 0.338, 0, 0.4465], ["Pt", "4i", 0.3442, 0, 0.0959], ["Ge", "2a", 0, 0, 0]], "relaxed_in": "r²SCAN", "starting_structure": "a calculated one from the Alexandria database"}, "values": {"sites": {"Ni": {"Vzz_1e21_V_per_m2": 1.33, "asymmetry": 0.62, "isotope": "61Ni", "quadrupole_coupling_size_MHz": 5.22, "highest_NQR_line_MHz": 2.77}, "Pt1": {"Vzz_1e21_V_per_m2": 9.58, "asymmetry": 0.05, "Vzz_axis": "towards a neighbouring Ge"}, "Pt2": {"Vzz_1e21_V_per_m2": -1.51, "asymmetry": 0.31, "Vzz_axis": "at 46° to its shortest bond (to Ni)"}, "Pt3": {"Vzz_1e21_V_per_m2": 12.7, "asymmetry": 0.62, "Vzz_axis": "at 49° to its shortest bond (to Ge)"}, "Ge": {"Vzz_1e21_V_per_m2": 8.41, "asymmetry": 0.79, "isotope": "73Ge", "quadrupole_coupling_size_MHz": 39.9, "highest_NQR_line_MHz": 6.29}}}, "ground_state": {"method": "r²SCAN", "program": "our DFT code", "energy_above_hull_meV_per_atom": 53, "magnetic_order": "ferromagnetic", "kind_of_order_is_decided_in_this_method": false}, "notes_on_the_results": {"notes": ["By Löwdin's projections in our DFT code, Pt1's d orbitals hold 9.00 electrons, and dxy + dx²−y² − (dxz + dyz)/2 − dz² is +0.05, with z along the axis of Vzz; Pt2's d orbitals hold 9.02 electrons, and dxy + dx²−y² − (dxz + dyz)/2 − dz² is +0.03, with z along the axis of Vzz; Pt3's d orbitals hold 9.02 electrons, and dxy + dx²−y² − (dxz + dyz)/2 − dz² is −0.08, with z along the axis of Vzz. These counts move charge from anions to cations, so they compare only between sites with like neighbours, and to about 0.03 electron. A positive imbalance makes Vzz more positive, but uneven p orbitals, which aren't counted, often outweigh it.", "The gradient at Pt1, Pt2 and Pt3 is what is left of large parts that cancel.", "The gradient at Ni is less sure than the known error says. In our repeats of gradients over 0.3 × 10²¹ V/m² that passed our other checks, our DFT code's and VASP's sizes differed by over a quarter at 17 of 48 sites of Ni, against 4% of the sites of most other elements.", "At Ni and Ge, a coarser mesh of k-points may change the gradient by up to a quarter, or by 0.04 × 10²¹ V/m² where it is small.", "We haven't compared a gradient at Pt1, Pt2 and Pt3 with measurement, so the known error doesn't cover it.", "The remaining notes are on the crystal's structure and ground state.", "The magnetic order is undecided, since the lowest states are too close to rank with confidence."]}, "run_times": {"this_property": ["Our DFT code, r²SCAN single point with electric field gradients (9 atoms, 3,456 k-points, spin-polarised): 4.7 min on 16 vCPUs (Intel Xeon).", "Our DFT code, r²SCAN single point with electric field gradients on a coarser k-mesh as a check (9 atoms, 1,512 k-points, spin-polarised): 3.5 min on 16 vCPUs (Intel Xeon).", "Our DFT code, r²SCAN single point (9 atoms, 784 k-points, spin-polarised): 87 s on 16 vCPUs (AMD EPYC).", "Together these used 2.6 vCPU-hours."]}}